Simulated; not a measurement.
{"formula": "Zr2ZnN", "space_group": "Cmcm", "property": "surface energy and work function", "of": {"face": "(0 2 1)", "termination": "ZrZn, with N at 0.73 Å beneath it as cut"}, "method": {"name": "r²SCAN on a slab", "program": "dft", "known_error": "In our r²SCAN tests, work functions were 0.2 eV too low on average and up to 0.7 (37 faces of 16 crystals), and five elements' mean surface energies within 21% of measurement; compounds' are untested."}, "notes": ["The surface stress is rough: in our test on one face of a metal, it went from 0.8 to 1.9 N/m with the mesh and the thickness.", "The cut breaks 19.0 Zr–Zn (2.92 to 2.99 Å), 19.0 Zr–Zr (3.09 to 3.28 Å), 6.3 Zr–N (2.23 Å) and 3.2 Zn–Zn (2.59 Å) bonds per nm², for the two new faces together.", "The slab is bare and stoichiometric. A learned potential (PET-OMat) chose its cut and starting positions, from which r²SCAN relaxed it. A reconstruction may have been missed, and no other thickness was tried."], "structure": {"cell": {"a": 3.282, "b": 17.129, "c": 4.44}, "sites": [["Zr", "4c", 0, 0.106, 0.25], ["Zr", "4c", 0, 0.2902, 0.25], ["Zn", "4c", 0, 0.461, 0.25], ["N", "4c", 0, 0.6975, 0.25]], "relaxed_in": "r²SCAN", "starting_structure": "a calculated one, made by putting other elements into a structure from the Materials Project or the Crystallography Open Database and relaxing it with the learned potential PET-OMat", "slab": {"atoms": 24, "thickness_A": 11.8, "surface_cell": {"a": 3.28, "b": 9.79, "gamma": 99.7}}}, "values": {"surface_energy_J_per_m2": 2.09, "work_function_eV": 3.77, "tensile_surface_stress_averaged_over_directions_N_per_m": 2.3, "outer_atoms_move_out_from_slab_middle_A": {"Zr": -0.02, "Zn": -0.14}}, "ground_state": {"method": "r²SCAN", "program": "dft", "energy_above_hull_meV_per_atom": 27, "magnetic_order": "none"}, "run_times": {"this_property": ["The learned potential PET-OMat, first guess at the structure, which DFT may not use (8 atoms): 14 s on 4 vCPUs (AMD EPYC).", "The learned potential PET-OMat, screening and relaxations of candidate slabs, 4 runs (at most 112 atoms): from 25 s (1 face) to 1.9 min (14 faces) on 16 vCPUs, summing to 3.4 min.", "r²SCAN relaxation in a fixed cell, 2 runs (cell with vacuum): 17 s (16 atoms, 99 k-points, 4 steps) and 45 s (24 atoms, 44 k-points, 7 steps) on 16 vCPUs (Intel Xeon).", "r²SCAN single point, 2 runs (cell with vacuum): 23 s (16 atoms, 221 k-points) and 61 s (24 atoms, 102 k-points) on 16 vCPUs (Intel Xeon).", "r²SCAN single point (8 atoms, 1,734 k-points): 84 s on 4 vCPUs (Intel Xeon 6975P-C).", "r²SCAN single point, 2 runs: 49 s (8 atoms, 1,768 k-points) and 1.8 min (24 atoms, 119 k-points, cell with vacuum) on 4 vCPUs (Intel Xeon 6975P-C).", "r²SCAN single point (8 atoms, 1,785 k-points): 13 s on 16 vCPUs (AMD EPYC).", "r²SCAN relaxation in a fixed cell (24 atoms, 55 k-points, cell with vacuum, 5 steps): 2.1 min on 4 vCPUs (Intel Xeon).", "Together these used 2.0 vCPU-hours.", "These runs were for 3 cuts of its faces together."]}}